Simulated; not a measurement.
{"formula": "BPSe4", "space_group": "I-4", "property": "refractive index and optical absorption", "method": {"name": "r²SCAN by independent particles, moved to HSE06's gap, without excitons, local fields, phonons or spin–orbit coupling", "program": "dft", "known_error": "In our tests on 54 crystals with direct gaps over 1.2 eV, it missed the refractive index measured below the gap by 3% on average, while Abbe numbers were about a quarter too high, and absorption near the edge was often only half the measured."}, "notes": ["The onsets share the error of HSE06's gap. In our tests on 150 semiconductors to which it gave 1 to 4 eV, HSE06 missed the measured gap by 0.3 eV on average, and was up to about 1 eV too narrow in ionic ones.", "Coordinates of k are in the reciprocal axes of the conventional cell.", "The remaining notes are on the crystal's structure and ground state.", "The gap in r²SCAN is typically 20 to 30% too narrow, by our tests."], "values": {"refractive_index_at_long_wavelengths": 2.67, "electronic_permittivity": 7.11, "refractive_index_at_589_nm": 2.88, "refractive_index_at_589_nm_by_polarisation": {"across c": 2.93, "along c": 2.78}, "birefringence_at_long_wavelengths": 0.137, "birefringence_at_589_nm": 0.149, "abbe_number": null, "onset_of_direct_absorption_at_1_per_μm_eV": 2.77, "onset_above_band_gap_eV": 0.77, "onset_of_direct_absorption_at_10_per_μm_eV": 3.23, "direct_absorption_at_589_nm_per_μm": 0, "efficiency_of_an_ideal_solar_cell_0.5_μm_thick_by_direct_absorption_percent": 6.2}, "structure": {"cell": {"a": 5.707, "c": 8.546}, "sites": [["B", "2a", 0, 0, 0], ["P", "2c", 0, 0.5, 0.25], ["Se", "8g", 0.2113, 0.234, 0.1181]], "relaxed_in": "r²SCAN", "starting_structure": "a calculated one from the Open Quantum Materials Database"}, "ground_state": {"method": "r²SCAN", "program": "dft", "energy_above_hull_meV_per_atom": 22, "magnetic_order": "none"}, "notes_on_the_results": {"notes": ["Every transition is moved up by 0.60 eV, which makes the least direct gap 2.53 eV, as in HSE06. The band gap in HSE06 is 2.00 eV, and without phonons nothing is absorbed between the two.", "The transition across r²SCAN's least direct gap, at a point near k = (0.09, 0, 1), is weak: its Kane energy 2|p|²/m is 0.04 eV, as a mean over polarisations (0.06 across c and 0.00 along c). The first transition at that point whose mean Kane energy is 1 eV or more lies 1.68 eV higher.", "The polarisations' onsets lie close together: their spread, from where one reaches 1 per μm to where all do, is 0.07 eV.", "Up to 10 eV, the mean ε₂, smoothed by 0.1 eV, has peaks of 12 at 4.6 eV and 9.4 at 6.6 eV.", "The mean index rises by 0.2217 from 656 to 486 nm, for an Abbe number of 8.5, which doesn't count, since the crystal absorbs at or near those wavelengths.", "Sunlight (AM1.5G) offers 14.6 mA/cm² above the band gap of 2.00 eV, of which a film 500 nm thick on a mirror, with no reflection at its front, absorbs 4.0 by direct transitions. With only the radiative loss of a perfect absorber with that gap, a film's efficiency would be 6.2%. With so indirect a gap a real film also absorbs with a phonon's help, as silicon does, and could be far more efficient."]}, "run_times": {"this_property": ["HSE06 single point with band energies (6 atoms, 4×4×4 k-mesh, bands at 3 k-points): 12 s on 16 vCPUs (AMD EPYC).", "r²SCAN single point with independent-particle optics (6 atoms, 5×5×5 k-mesh, 63 bands, k·p interpolation between the k-points): 20 s on 4 vCPUs (AMD EPYC).", "r²SCAN single point with independent-particle optics (6 atoms, 5×5×5 k-mesh, 1 k-point for the optics, 11 empty bands): 9 s on 4 vCPUs (AMD EPYC).", "Together these used 5.1 vCPU-minutes."]}}